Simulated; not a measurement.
{"formula": "TeSe2", "space_group": "R-3m", "property": "band gap", "method": {"name": "HSE06, without phonons or spin–orbit coupling, but for the values that name the coupling", "program": "dft"}, "notes": ["HSE06's band edges were sought on its k-mesh, at points where the ground state's bands lie at or near their edges, and where its own levels pointed to a narrower gap. So a place that symmetry doesn't fix is usually taken from those bands, and is only rough.", "The change that spin–orbit coupling makes to the gap is from HSE06 made self-consistent with it.", "In our tests on 16 gaps under 4 eV, HSE06 with the coupling was 0.2 eV narrower than measured on average, and it can be 1 eV narrower in an ionic crystal.", "Coordinates of k are in the reciprocal axes of the conventional cell.", "The remaining notes are on the crystal's structure and ground state.", "The ground state's two gaps alone don't show whether spin–orbit coupling has inverted the bands."], "caution": "Some of these results are doubtful; see the notes after them.", "values": {"band_gap_eV": 0.41, "gap_type": "indirect, but nearly direct", "valence_top_at": "near k = (0.04, 0.02, 1.5)", "conduction_bottom_at": "zone-boundary point k = (0, 0, 1.5)", "least_direct_gap_eV": 0.43, "least_direct_gap_at": "zone-boundary point k = (0, 0, 1.5)", "band_gap_with_spin_orbit_eV": 0.26, "gap_type_with_spin_orbit": "direct, or nearly so", "least_direct_gap_with_spin_orbit_eV": 0.26}, "structure": {"cell": {"a": 3.937, "c": 18.793}, "sites": [["Te", "3a", 0, 0, 0], ["Se", "6c", 0, 0, 0.2448]], "relaxed_in": "r²SCAN+rVV10", "starting_structure": "a calculated one from the Alexandria database"}, "ground_state": {"method": "r²SCAN+rVV10", "program": "dft", "energy_above_hull_meV_per_atom": 18, "band_gap_eV": 0.22, "band_gap_with_spin_orbit_eV": 0.1, "magnetic_order": "none"}, "notes_on_the_results": {"notes": ["At their nearest, the two edges' k-points lie 0.10 Å⁻¹ apart.", "In so narrow a gap the coupling may have inverted the bands, which this calculation doesn't check.", "The remaining notes are on the crystal's structure and ground state.", "The crystal lies 18 meV per atom above another structure of this formula, one from the Materials Project in space group C2, whose strongest bonds, judged by their lengths, form chains."], "on_the_method": {"known_error": "In our tests on 27 semiconductors to which it gave under 1 eV, HSE06 missed the measured gap by 0.2 eV on average."}}, "run_times": {"this_property": ["HSE06 single point with band energies, 2 runs (3 atoms, 196 k-points, bands at 3 k-points): 23 to 27 s each on 16 vCPUs (AMD EPYC).", "HSE06+SOC single point with band energies, 3 runs (3 atoms, 196 k-points): from 64 s (bands at 1 k-point) to 1.7 min (bands at 3 k-points) on 16 vCPUs (AMD EPYC), summing to 3.8 min.", "Together these used 75 vCPU-minutes."]}}